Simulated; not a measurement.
{"material": "amorphous Sn₇₇Zn₂₃ oxide", "nominal_atomic_percent": {"O": 63.9, "Sn": 27.8, "Zn": 8.3}, "how_its_cells_were_made": "The learned potential PET-MAD-S 1.6 cooled 6 melts of about 101 atoms (starting temperature 3400 to 3600 K) at 74 to 220 K/ps, with its pressure corrected to DFT's, to 45% of their starting temperature, and then to 300 K in a few ps. VASP, in r²SCAN+rVV10 without spin, then relaxed each glass's atoms and volume at 0 K. Springs kept the hot anions from pairing. So fast a quench leaves more disorder than a real glass has, and the composition may really crystallise or unmix.", "cells": 6, "density": {"method": "The volume that VASP's r²SCAN+rVV10 gave after the learned potential's quench.", "known_error": "It was 4% from the measured density (root mean square) in 45 oxide glasses and dense films.", "g_per_cm3": 6.41}, "thermal_conductivity": {"method": "Calculated by the harmonic theory of Allen and Feldman, in r²SCAN+rVV10 without spin, by our plane-wave PAW DFT code. That relaxed each cell's atoms again at its volume, to 0.003 eV/Å, and found its force constants by perturbation theory, at 500 eV and Γ. They were interpolated to 4×4×4 wavevectors, with the long-ranged forces of the Born charges. A mode's diffusivity sums its couplings to the others by the heat flux, and we gave that sum's delta function a Gaussian's standard deviation of 1 to 1.1 meV, which is four spacings of the lower half of the modes. The modes have Bose–Einstein statistics, and the structure is frozen at every temperature. Anharmonicity, the long free paths of sound waves, any electrons' heat and a film's interfaces are left out.", "known_error": "It usually reads low, and it failed its check on films. For about 55 bulk oxide glasses at room temperature, it gave a median 0.8 of the measured value, and 0.65 to 1.1 for eight in ten. About a quarter of those were measured as diffusivities, which we multiplied by our own heat capacities. For 19 oxide and nitride films the median was 0.8 too, but that range was 0.5 to 1.6, and it predicted the changes between one laboratory's films no better than assuming none. In–Zn and In–Ga–Zn oxides read 0.45 to 0.75, and no oxide of Hf or Zr could be checked. Other temperatures are nearly unchecked, and the cold values can be much lower still, as Si₃N₄'s was at 100 K.", "numerical_tests": "In tests on three to fourteen oxide cells each, other k-points, a higher cutoff or HSE06 moved the value at 300 K by under 2%. Twice the atoms moved Al₂O₃'s by 2%, and SiO₂'s by −1 ± 8%. VASP's force constants, with our own sum, agreed within 3% in two cells.", "at_300_k_w_per_m_k": 0.81, "its_standard_error_over_the_cells": 0.02, "by_cell_at_300_k_w_per_m_k": {"1": 0.815, "2": 0.87, "3": 0.806, "4": 0.728, "5": 0.815, "6": 0.823}, "thermal_diffusivity_at_300_k_mm2_per_s": 0.323, "by_temperature_w_per_m_k": {"100 K": 0.441, "150 K": 0.588, "200 K": 0.689, "250 K": 0.76, "300 K": 0.81, "400 K": 0.871, "500 K": 0.905, "600 K": 0.925}}, "minimum_thermal_conductivity": {"method": "Cahill and Pohl's formula, for comparison, with the speeds of sound from Voigt's averages of VASP's r²SCAN+rVV10 elastic constants. For those a learned potential proposed how the ions follow a strain.", "known_error": "For about 75 oxides and nitrides, the value at 300 K was a median 1.0 times the measured one, and 0.7 to 1.6 for eight in ten. Such cells' Young's moduli average about a fifth under the measured ones, so the speeds are probably a tenth low.", "longitudinal_and_transverse_speeds_km_per_s": [5.21, 2.68], "at_300_k_w_per_m_k": 0.96, "at_high_temperature_w_per_m_k": 1.1}, "thermodynamics": {"method": "Our harmonic sums over the same r²SCAN+rVV10 modes of our DFT code, at constant volume.", "known_error": "They weren't checked against measurements. They leave out anharmonicity, expansion, the glass transition and the configurational entropy.", "heat_capacity_j_per_g_k": {"100 K": 0.167, "150 K": 0.247, "200 K": 0.31, "250 K": 0.356, "300 K": 0.391, "400 K": 0.434, "500 K": 0.459, "600 K": 0.474}, "vibrational_entropy_at_300_k_j_per_k_and_mole_of_atoms": 20.4, "zero_point_energy_mev_per_atom": 66.8}, "vibrations": {"method": "Our sums over the same harmonic r²SCAN+rVV10 modes and Allen–Feldman diffusivities of our DFT code, with the cells pooled. A participation ratio is 1 where all atoms share a mode's energy equally.", "known_error": "They weren't checked against measurements. In four cells of various glasses, VASP's wavenumbers agreed within about 5 cm⁻¹ (root mean square). So small a cell describes the lowest band poorly, and overstates a localised mode's participation ratio.", "columns": ["per cent of the modes", "their mean diffusivity in mm²/s", "per cent of the conductivity at 300 K", "their mean participation ratio at Γ", "per cent of the infrared intensity at Γ, by the Born charges of every cell"], "by_wavenumber_per_cm": {"0 to 50": [1.6, 0.9, 5.7, 0.17, 0.2], "50 to 100": [7.7, 0.492, 15.3, 0.26, 1.0], "100 to 150": [10.7, 0.428, 18.0, 0.31, 2.1], "150 to 200": [9.9, 0.39, 14.8, 0.37, 4.2], "200 to 250": [9.2, 0.328, 11.1, 0.4, 6.9], "250 to 300": [8.3, 0.257, 7.5, 0.38, 7.7], "300 to 350": [6.0, 0.209, 4.2, 0.33, 8.8], "350 to 400": [5.5, 0.201, 3.5, 0.26, 9.0], "400 to 450": [5.9, 0.223, 3.9, 0.25, 11.8], "450 to 500": [6.2, 0.257, 4.2, 0.26, 12.9], "500 to 550": [6.1, 0.25, 3.8, 0.26, 9.5], "550 to 600": [5.7, 0.246, 3.1, 0.23, 8.8], "600 to 650": [4.9, 0.216, 2.1, 0.19, 6.2], "650 to 700": [4.6, 0.178, 1.5, 0.17, 4.3], "700 to 750": [4.3, 0.136, 1.0, 0.13, 3.8], "750 to 800": [2.2, 0.059, 0.2, 0.07, 1.4], "800 to 850": [0.9, 0.039, 0.0, 0.03, 1.1], "850 to 900": [0.2, 0.021, 0.0, 0.01, 0.2]}}, "dielectric_response": {"method": "Perturbation theory in r²SCAN+rVV10 by our DFT code, on a shifted 2×2×2 mesh, with the ions' part from the harmonic modes at Γ. One soft mode can dominate that part in a cell, so these are medians over every cell.", "known_error": "These weren't themselves checked against measurements. In 356 oxide cells both constants were a median 2% above those of a method in VASP, whose static constant erred by about 25% against measured oxides. That one was 1.6 to 1.8 times too high for five of nine films with much La or Zr, and only 0.4 to 0.6 of the four highest measured constants, those of Nb₂O₅, SrTa₂O₆, LaLuO₃ and a bismuth borate.", "electronic_dielectric_constant": 4.32, "static_dielectric_constant": 15.5, "mean_born_charges_e": {"O": -2.07, "Sn": 4.08, "Zn": 2.25}}, "notes_on_the_results": {"remarks": ["1 of the 6 melts showed Bragg peaks at first, and ended amorphous only when cooled again, faster."]}, "run_times": ["r²SCAN+rVV10 relaxation, perturbation theory with a field and Allen–Feldman sums in our DFT code, 6 runs (100 to 102 atoms): 453 to 879 s each on 16 vCPUs (AMD EPYC)."]}